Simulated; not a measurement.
{"material": "amorphous SiO₂/largely crystalline HfO₂ with an oxide layer of 50% Be and 50% Ga", "family": "dipole layers between amorphous silica and largely crystalline hafnia", "design": {"dopant": "Be", "codopant": "Ga", "share": 50}, "added_cations_1e14_per_cm2": {"Be": 3.63, "Ga": 3.63}, "method": "Learned potentials made this structure. NEP89 quenched the two films, and PET-MAD relaxed them, and then, with every mass set to 25 u, melted the middle of the stack at 5000 K, held it at 3200 K for 4.5 ps, cooled it to 1400 K in 9 ps and then to 100 K, and relaxed it. r²SCAN at 500 eV (PAW, Γ point, dipole correction) then relaxed it for up to 12 steps, towards 0.12 eV/Å. Atoms tagged 0 stayed where the potentials put them, and those tagged 2 moved as one body. The undoped stacks' and crystalline oxides' values were calculated beforehand in the DFT code, with the same PAW files. A threshold shift is the vacuum step of a blank, which is the same stack with a layer of HfO₂, less this stack's.", "check_against_measurements": "This method missed its check: for six elements, differences between mean shifts were 0.32 V off, where 0.25 was allowed and predicting no change gives 0.44. That supports a large change's direction, and not its size. The other quantities are unchecked. No measured shift was compared for Be. No measured shift was compared for Ga.", "limits": "There is no silicon channel, gate metal or fixed charge, and the layer was put at the interface by hand. The potentials have no explicit long-range electrostatics. PET-MAD's energies favour large dipoles more than r²SCAN's do, so it probably exaggerates differences between layers. The slab's free faces can set its gap. The melt's height is fixed by an assumed volume for each oxide, which the added thickness mostly repeats.", "note": "This is one small glass. Its step scatters from glass to glass by 0.6 to 1.2 V, depending on the layer, so only the mean of many is a prediction. A state's shares are as the DFT code divides it among the atoms, and another division would give other shares.", "zero_of_the_shifts": "The blank only adds HfO₂ to HfO₂, which should shift nothing, yet its vacuum step lies 0.26 ± 0.05 V from that of the stack with no layer, for an unknown cause. So the zero of these shifts is unsure by about that much, and those from the blank were mostly more negative than the measured ones.", "threshold_shift_of_all_cells_V": {"mean": 0.03, "standard_error": 0.076, "cells": 126, "mean_from_the_stack_with_no_layer": 0.293}, "r2SCAN": {"vacuum_step_hafnia_less_silica_eV": -0.31, "slab_gap_eV": 3.04, "highest_filled_state_shares": {"O": 0.96, "Si": 0.0, "Hf": 0.04, "Be": 0.0, "Ga": 0.0}, "lowest_empty_state_shares": {"O": 0.54, "Si": 0.03, "Hf": 0.16, "Be": 0.02, "Ga": 0.25}, "threshold_shift_V": -1.307, "largest_force_left_eV_per_angstrom": 0.084, "dopants": {"Be": {"effective_coordination_number": 3.21, "oxygen_bond_angstrom": 1.592, "share_of_its_oxygens_on_Si": 0.33, "share_of_its_oxygens_on_Hf": 0.67}, "Ga": {"effective_coordination_number": 3.78, "oxygen_bond_angstrom": 1.866, "share_of_its_oxygens_on_Si": 0.31, "share_of_its_oxygens_on_Hf": 0.62}}, "Si_O_Si_bridges": 45, "oxygens_on_one_Si": 7, "O_O_bonds": 0}, "structure_from_the_learned_potentials": {"cell_angstrom": [10.5, 10.5, 28.0], "elements": "O O O O Si O Si O O O O O Si O O Si Si Si O Si Si O O O Si O Si O O Si O O O Si O O O O O Si Si O O Si O O O O O Si Si O O O O O O Si Si O Si O O O Si Si O O Si O O Si O O Hf Hf O O O O O O O O O Hf Hf O Hf O Hf Hf Hf Hf O O Hf O Hf O O O O O O O O Hf Hf O Hf Hf Hf O O O Hf O O O O O O Hf O Hf O O O O O O Hf Hf O O O Hf O O O O Hf Hf O Be O O Be O O O O Ga Ga Be O Be O Ga Ga O", "tags": "101100001101111010111001000011101101111100010001011101000000111001010010112112121122211212111222212212111212222211222221211211111212212111122212111111111111111111", "positions_angstrom": [[3.714, 8.935, 9.175], [8.443, 6.073, 7.73], [7.138, 7.632, 11.721], [4.915, 9.143, 11.51], [9.724, 2.888, 8.212], [2.887, 0.908, 7.916], [4.263, 3.494, 6.884], [10.034, 6.24, 5.72], [0.716, 9.155, 10.075], [2.552, 2.39, 10.367], [4.219, 4.968, 6.217], [9.21, 6.531, 10.252], [3.463, 1.85, 9.144], [5.244, 6.968, 10.062], [1.987, 6.259, 13.114], [7.697, 0.242, 5.741], [2.736, 3.259, 11.701], [8.454, 5.959, 6.097], [8.98, 2.952, 11.642], [3.139, 6.156, 11.932], [5.576, 7.664, 11.477], [3.634, 6.554, 8.079], [2.22, 6.694, 5.914], [0.337, 0.888, 11.498], [1.938, 1.7, 6.83], [7.77, 4.581, 5.507], [6.352, 8.117, 6.001], [4.83, 7.526, 5.856], [7.574, 4.552, 9.79], [6.834, 0.744, 10.838], [8.331, 0.426, 11.397], [3.028, 2.708, 6.128], [8.902, 8.819, 8.882], [8.802, 5.401, 9.146], [8.655, 2.882, 7.024], [9.435, 1.793, 9.38], [4.583, 6.81, 12.572], [8.042, 5.209, 12.141], [3.754, 2.602, 12.839], [9.452, 1.538, 10.989], [7.491, 9.409, 8.384], [9.236, 10.458, 5.298], [0.541, 7.594, 7.815], [1.14, 9.979, 11.421], [6.641, 9.567, 5.269], [3.904, 3.24, 8.476], [10.012, 4.357, 8.846], [6.694, 10.04, 9.698], [6.643, 8.289, 7.584], [3.792, 7.345, 9.421], [7.535, 3.627, 11.172], [5.636, 9.061, 14.45], [7.672, 0.173, 7.375], [1.076, 9.138, 12.753], [0.144, 10.117, 7.582], [0.609, 8.67, 5.414], [5.844, 3.1, 6.713], [0.024, 8.908, 8.663], [0.727, 7.261, 6.215], [7.322, 1.73, 5.189], [8.505, 6.708, 11.699], [1.277, 3.647, 12.23], [2.735, 7.037, 10.64], [1.306, 0.767, 5.657], [0.179, 10.134, 5.952], [3.994, 9.944, 10.404], [0.671, 2.4, 7.63], [9.418, 7.294, 12.856], [3.73, 6.478, 6.481], [7.495, 7.1, 5.455], [4.56, 0.849, 9.817], [7.357, 3.101, 6.095], [3.191, 7.982, 14.901], [5.008, 1.684, 19.14], [7.43, 7.052, 22.383], [0.817, 3.516, 18.693], [2.515, 9.822, 17.488], [8.578, 1.802, 22.811], [0.212, 7.934, 15.216], [8.904, 3.554, 20.998], [7.342, 6.249, 18.646], [10.479, 8.936, 19.05], [3.328, 5.298, 22.808], [0.931, 3.549, 20.805], [0.892, 8.802, 22.763], [1.114, 0.15, 18.68], [8.616, 5.137, 17.783], [8.58, 8.8, 22.811], [5.596, 6.966, 18.657], [6.179, 3.554, 20.798], [3.887, 9.438, 16.203], [3.573, 2.875, 14.964], [9.301, 8.822, 17.441], [7.431, 3.552, 22.384], [3.334, 8.806, 22.807], [6.138, 8.804, 22.752], [4.77, 8.804, 21.278], [8.523, 2.298, 15.021], [10.022, 8.803, 21.289], [3.333, 1.803, 22.807], [7.717, 9.192, 18.436], [3.65, 3.552, 20.99], [6.386, 3.695, 12.458], [4.61, 2.829, 16.683], [5.034, 8.895, 19.093], [3.654, 7.053, 20.998], [10.159, 1.735, 19.16], [4.77, 1.804, 21.277], [7.434, 0.051, 22.384], [0.889, 1.804, 22.766], [10.021, 1.803, 21.29], [2.183, 3.551, 22.388], [6.89, 2.402, 16.116], [8.044, 8.695, 15.611], [8.903, 7.055, 20.993], [6.133, 5.303, 22.755], [2.183, 7.052, 22.388], [6.18, 7.051, 20.796], [0.932, 7.055, 20.804], [4.683, 5.234, 19.083], [3.653, 0.055, 20.991], [9.894, 3.3, 17.186], [5.789, 10.242, 16.648], [2.188, 0.052, 22.389], [5.082, 7.392, 16.662], [4.899, 6.612, 14.818], [3.583, 0.474, 14.882], [7.216, 4.195, 16.674], [5.826, 0.907, 12.207], [0.886, 5.307, 22.756], [6.821, 2.296, 10.386], [8.576, 5.305, 22.807], [4.767, 5.302, 21.28], [3.92, 3.336, 18.503], [6.137, 1.805, 22.751], [7.652, 1.449, 17.756], [10.068, 5.071, 19.16], [9.005, 7.056, 14.806], [9.958, 5.003, 14.57], [8.906, 0.052, 20.998], [0.932, 0.051, 20.808], [6.181, 0.052, 20.798], [6.274, 0.069, 18.689], [10.017, 5.306, 21.283], [3.496, 4.69, 11.422], [6.983, 4.967, 13.228], [2.253, 1.966, 18.731], [5.602, 2.044, 14.422], [9.259, 1.472, 17.85], [10.089, 0.228, 17.208], [4.07, 4.831, 14.765], [2.7, 10.362, 11.228], [9.242, 6.721, 16.845], [1.021, 4.685, 13.668], [10.032, 3.245, 15.353], [6.637, 9.27, 15.646], [1.482, 3.276, 14.942], [5.496, 2.454, 12.829], [2.346, 4.37, 17.853], [5.114, 0.203, 13.796], [1.557, 8.024, 14.041], [6.801, 6.065, 14.314]]}, "structure_after_r2SCAN": {"cell_angstrom": [10.5, 10.5, 28.0], "elements": "O O O O Si O Si O O O O O Si O O Si Si Si O Si Si O O O Si O Si O O Si O O O Si O O O O O Si Si O O Si O O O O O Si Si O O O O O O Si Si O Si O O O Si Si O O Si O O Si O O Hf Hf O O O O O O O O O Hf Hf O Hf O Hf Hf Hf Hf O O Hf O Hf O O O O O O O O Hf Hf O Hf Hf Hf O O O Hf O O O O O O Hf O Hf O O O O O O Hf Hf O O O Hf O O O O Hf Hf O Be O O Be O O O O Ga Ga Be O Be O Ga Ga O", "tags": "101100001101111010111001000011101101111100010001011101000000111001010010112112121122211212111222212212111212222211222221211211111212212111122212111111111111111111", "positions_angstrom": [[3.68, 8.887, 9.229], [8.443, 6.073, 7.73], [7.129, 7.57, 11.772], [4.883, 9.05, 11.548], [9.724, 2.888, 8.212], [2.887, 0.908, 7.916], [4.263, 3.494, 6.884], [10.034, 6.24, 5.72], [0.725, 9.129, 10.073], [2.561, 2.315, 10.358], [4.219, 4.968, 6.217], [9.143, 6.492, 10.249], [3.485, 1.825, 9.138], [5.261, 6.932, 10.066], [2.002, 6.078, 13.113], [7.697, 0.242, 5.741], [2.78, 3.112, 11.734], [8.454, 5.959, 6.097], [8.967, 2.892, 11.62], [3.15, 6.006, 11.93], [5.568, 7.58, 11.514], [3.634, 6.554, 8.079], [2.22, 6.694, 5.914], [0.339, 0.818, 11.529], [1.938, 1.7, 6.83], [7.77, 4.581, 5.507], [6.352, 8.117, 6.001], [4.83, 7.526, 5.856], [7.56, 4.455, 9.721], [6.858, 0.67, 10.82], [8.363, 0.358, 11.34], [3.028, 2.708, 6.128], [8.904, 8.82, 8.878], [8.771, 5.366, 9.136], [8.655, 2.882, 7.024], [9.468, 1.775, 9.371], [4.593, 6.664, 12.56], [7.942, 5.106, 12.065], [3.798, 2.415, 12.837], [9.477, 1.489, 10.977], [7.491, 9.409, 8.384], [9.236, 10.458, 5.298], [0.541, 7.594, 7.815], [1.137, 9.905, 11.456], [6.641, 9.567, 5.269], [3.904, 3.24, 8.476], [10.012, 4.357, 8.846], [6.672, 9.974, 9.694], [6.643, 8.289, 7.584], [3.796, 7.295, 9.448], [7.515, 3.542, 11.125], [5.739, 8.841, 14.379], [7.672, 0.173, 7.375], [1.061, 9.002, 12.753], [0.144, 10.117, 7.582], [0.609, 8.67, 5.414], [5.844, 3.1, 6.713], [0.024, 8.908, 8.663], [0.727, 7.261, 6.215], [7.322, 1.73, 5.189], [8.467, 6.609, 11.712], [1.319, 3.479, 12.253], [2.746, 6.895, 10.644], [1.306, 0.767, 5.657], [0.179, 10.134, 5.952], [3.981, 9.899, 10.452], [0.671, 2.4, 7.63], [9.424, 7.061, 12.885], [3.73, 6.478, 6.481], [7.495, 7.1, 5.455], [4.544, 0.792, 9.825], [7.357, 3.101, 6.095], [3.225, 7.773, 14.823], [5.143, 1.259, 19.104], [7.583, 6.609, 22.353], [0.93, 3.087, 18.654], [2.627, 9.48, 17.445], [8.731, 1.359, 22.781], [0.219, 7.676, 15.205], [9.057, 3.11, 20.968], [7.406, 5.902, 18.485], [10.641, 8.503, 18.999], [3.48, 4.855, 22.779], [1.083, 3.106, 20.775], [1.044, 8.358, 22.734], [1.23, -0.253, 18.667], [8.746, 4.755, 17.766], [8.732, 8.357, 22.781], [5.647, 6.559, 18.627], [6.332, 3.111, 20.769], [3.978, 9.156, 16.152], [3.643, 2.592, 15.005], [9.463, 8.426, 17.397], [7.583, 3.109, 22.355], [3.486, 8.362, 22.778], [6.29, 8.36, 22.722], [4.922, 8.361, 21.248], [8.644, 1.899, 14.96], [10.174, 8.36, 21.259], [3.486, 1.36, 22.777], [7.909, 8.854, 18.418], [3.802, 3.109, 20.96], [6.369, 3.53, 12.421], [4.75, 2.49, 16.669], [5.187, 8.489, 19.076], [3.807, 6.61, 20.968], [10.278, 1.314, 19.118], [4.922, 1.361, 21.248], [7.586, -0.392, 22.354], [1.042, 1.361, 22.736], [10.174, 1.36, 21.26], [2.336, 3.108, 22.358], [7.028, 2.049, 16.069], [8.062, 8.274, 15.654], [9.055, 6.612, 20.963], [6.286, 4.86, 22.725], [2.336, 6.609, 22.359], [6.333, 6.608, 20.767], [1.085, 6.612, 20.774], [4.792, 4.797, 19.05], [3.806, -0.388, 20.961], [10.015, 2.906, 17.143], [5.886, 9.885, 16.641], [2.341, -0.391, 22.36], [5.075, 7.085, 16.634], [4.89, 6.339, 14.801], [3.681, 0.238, 14.858], [7.405, 3.845, 16.554], [5.865, 0.764, 12.168], [1.038, 4.864, 22.726], [6.823, 2.207, 10.329], [8.728, 4.862, 22.778], [4.92, 4.859, 21.25], [4.039, 2.904, 18.508], [6.29, 1.362, 22.722], [7.785, 1.086, 17.703], [10.196, 4.646, 19.133], [9.03, 6.689, 14.82], [9.99, 4.675, 14.558], [9.059, -0.391, 20.969], [1.084, -0.392, 20.779], [6.334, -0.392, 20.768], [6.427, -0.34, 18.671], [10.17, 4.862, 21.254], [3.538, 4.541, 11.449], [6.94, 4.786, 13.187], [2.378, 1.54, 18.748], [5.691, 1.817, 14.384], [9.378, 1.051, 17.806], [10.225, -0.177, 17.164], [4.088, 4.559, 14.766], [2.697, 10.304, 11.292], [9.409, 6.308, 16.82], [1.104, 4.462, 13.727], [10.12, 2.883, 15.307], [6.708, 8.949, 15.612], [1.553, 2.987, 14.924], [5.511, 2.276, 12.822], [2.464, 3.884, 17.761], [5.213, -0.009, 13.768], [1.548, 7.848, 14.022], [6.8, 5.826, 14.308]]}, "run_times": ["melt and quench of 2 cells with the learned potential PET-MAD, 64 runs (162 atoms): 2,162 to 5,181 s each on 4 vCPUs (AMD EPYC, Intel Xeon).", "r²SCAN relaxation, 127 runs (162 atoms): 99 to 544 s each on 16 vCPUs (AMD EPYC, Intel Xeon).", "HSE06 single point, 4 runs (162 atoms): 390 to 727 s each on 16 vCPUs (AMD EPYC, Intel Xeon)."]}